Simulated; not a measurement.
{"formula": "Y5Pd2Al4", "space_group": "Pbam", "property": "optical response and colour of a metal", "method": {"name": "r²SCAN", "program": "dft", "known_error": "In our tests on 21 metals, its reflectance near 633 nm missed the measured one by 4 percentage points in the median, but by 19 to 28 in copper, TiN and AuAl₂, and in an earlier test by 38 in VN."}, "notes": ["The spectrum is that of independent particles, without local fields or spin–orbit coupling. The free electrons' damping isn't calculated, but taken as 0.1 eV. The transitions between bands are smeared by 0.1 eV, and their lifetimes, which would smooth peaks and dips, are left out.", "A reflectance is a flat surface's at normal incidence, and the colour is that of its mirror reflection in daylight. They and ε are means over polarisations. The film is free-standing and has that mean ε, and the sunlight is AM1.5G. The sphere is far smaller than the wavelength, and a value for a range is a mean over photon energy.", "The lowest plasmon is taken as the first energy at which ε₁ rises through zero with an ε₂ under 2, or under 5 if that zero is sharp. The strongest peak of energy loss can lie far higher. Over 8 eV ε₁ often grazes zero, so the plasmon can be many eV wide, and another zero could have counted. Its energy hasn't been tested against measurement."], "values": {"unscreened_plasma_energy_of_free_electrons_eV": 2.7, "least_unscreened_plasma_energy_over_polarisations_eV": 1.52, "polarisation_of_plasmon_and_onset": "along c", "lowest_plasmon_eV": 13.16, "interband_onset_eV": null, "reflectance_percent": {"450 nm": 52, "550 nm": 54, "633 nm": 54, "650 nm": 55}, "permittivity_at_633_nm": {"ε1": -0.54, "ε2": 20}, "interband_ε2": {"0.5 eV": 69, "0.75 eV": 39, "1 eV": 32, "1.25 eV": 28, "1.5 eV": 25, "2 eV": 19, "3 eV": 14, "5 eV": 6.9}, "plasmonic_quality_−ε1/ε2_at_633_nm": 0.03, "colour_CIELAB": {"L*": 78, "a*": -1, "b*": 1, "C*": 2}, "sunlight_absorbed_by_an_opaque_piece_percent": 43, "daylight_through_a_10_nm_film_percent": 24, "width_of_hyperbolic_range_eV": 0.0, "absorption_of_a_small_sphere_in_water_um2_per_um3": {"400 to 700 nm": 16, "700 to 1350 nm": 5.5}, "mean_interband_ε2_from_800_to_2500_nm": 35}, "structure": {"cell": {"a": 7.853, "b": 17.602, "c": 3.582}, "sites": [["Y", "2a", 0, 0, 0], ["Y", "4g", 0.1176, 0.4205, 0], ["Y", "4g", 0.2303, 0.218, 0], ["Pd", "4h", 0.0121, 0.3045, 0.5], ["Al", "4h", 0.0774, 0.8491, 0.5], ["Al", "4h", 0.2115, 0.5711, 0.5]], "relaxed_in": "r²SCAN", "starting_structure": "a guess, made by putting other elements into another crystal's structure, and relaxing or resizing it with learned potentials"}, "ground_state": {"method": "r²SCAN", "program": "dft", "energy_above_hull_meV_per_atom": 22, "magnetic_order": "none"}, "notes_on_the_results": {"notes": ["The free electrons' plasma energy is 2.70 eV (2.2 along a, 1.5 along b and 3.8 along c). The plasmon is given for light polarised along c, where the crystal conducts best. That polarisation's ε₁ first rises through zero at 1.23 eV, but with an ε₂ of 19 that is too damped to count as a plasmon. The lowest zero that is sharp, or has little loss, is the plasmon at 13.16 eV.", "For light polarised along c, the ε₂ of the transitions between bands is already over 1 at 0.3 eV, the lowest energy that is looked at, so no onset is given. A clear window, in which it stays under 1 just above the plasmon, is looked for only where the plasmon lies under 5 eV.", "At 633 nm, by axis, ε is −3.1 + 19i along a, −0.65 + 20i along b and 2.2 + 21i along c. Depending on the polarisation, it reflects 56% along a, 54% along b and 52% along c, a contrast of 4 points.", "The absorption of a small sphere of it in water has no strong, clear peak between 0.5 and 5 eV, but rises to 73 μm² per μm³ by 5 eV. The sphere's plasmon needs ε₁ near −3.5 and a small ε₂.", "From 0.3 eV, the lowest energy that is looked at, to 2.33 eV, ε₁ is negative for one polarisation and positive for another. But to count as hyperbolic it has to be larger in size than ε₂ in both, and no such range is 0.05 eV wide. Within that stretch it comes nearest at 0.44 eV, where ε is −4.2 + 96i along a, 20 + 68i along b and −74 + 102i along c."]}, "run_times": {"this_property": ["r²SCAN single point with independent-particle optics (22 atoms, 120 k-points, 316 bands, k·p interpolation between the k-points): 94 s on 16 vCPUs (AMD EPYC)."]}}